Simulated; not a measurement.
{"formula": "Ta2NbMo", "space_group": "P4/mmm", "property": "Bader charges", "method": {"name": "r²SCAN, with Bader's analysis of the density", "program": "our DFT code", "known_error": "In our tests on over 100 crystals, our DFT code's and VASP's mean charges of an element differed by 0.01 e in the median, and by about 0.3 e at most, in perchlorates, where our DFT code's match a calculation with all the electrons."}, "notes": ["A Bader charge is not an oxidation state: in a salt it's usually smaller, and in an alloy it also counts how the atoms share the space.", "Our own script averages the atoms' charges, and gives any maximum of the density on a bond between two like atoms of a non-metal or metalloid to those atoms.", "Electrons between the atoms, as in an electride, count as an atom's unless the density has a maximum there.", "The values leave out spin–orbit coupling."], "values": {"mean_charges_e": {"Ta": 0.24, "Nb": 0.11, "Mo": -0.59}, "mean_basin_volumes_Å3": {"Ta": 17.1, "Nb": 17.1, "Mo": 18.0}}, "structure": {"cell": {"a": 3.244, "c": 6.584}, "sites": [["Ta", "2g", 0, 0, 0.2602], ["Nb", "1c", 0.5, 0.5, 0], ["Mo", "1d", 0.5, 0.5, 0.5]], "relaxed_in": "r²SCAN", "starting_structure": "a calculated one from the Alexandria database"}, "ground_state": {"method": "r²SCAN", "program": "our DFT code", "energy_above_hull_meV_per_atom": 25, "magnetic_order": "none"}, "run_times": {"this_property": ["Our DFT code, r²SCAN single point with Bader charges (4 atoms, 2,800 k-points): 24 s on 4 vCPUs (AMD EPYC)."]}}